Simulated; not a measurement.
{"formula": "Lu2Ta2O7", "space_group": "Fd-3m", "property": "surface energy and work function", "of": {"face": "(1 1 0)", "termination": "half a plane of O, with half a plane of LuTa at 0.19 Å, half a plane of O at 0.38 Å and LuTaO3 at 1.98 Å beneath it as cut"}, "method": {"name": "r²SCAN on a slab", "program": "dft", "known_error": "In our r²SCAN tests, work functions were 0.2 eV too low on average and up to 0.7 (37 faces of 16 crystals), and five elements' mean surface energies within 21% of measurement; compounds' are untested."}, "notes": ["The surface stress is rough: in our test on one face of a metal, it went from 0.8 to 1.9 N/m with the mesh and the thickness.", "The cut isn't flat, but goes round some atoms.", "The cut breaks 11.0 Lu–O (2.20 to 2.36 Å) and 8.2 Ta–O (2.05 Å) bonds per nm², for the two new faces together.", "The slab is bare and stoichiometric. A learned potential (PET-OMat) chose its cut and starting positions, from which r²SCAN relaxed it, with its middle held. A reconstruction may have been missed, and no other thickness was tried.", "The values leave out spin–orbit coupling."], "caution": "Some of these results are doubtful; see the notes after them.", "values": {"surface_energy_J_per_m2": null, "work_function_eV": null, "tensile_surface_stress_averaged_over_directions_N_per_m": 3.4, "outer_atoms_move_out_from_slab_middle_A": {"O": -0.14}}, "structure": {"origin_choice": 2, "cell": {"a": 10.145}, "sites": [["Lu", "16c", 0, 0, 0], ["Ta", "16d", 0.5, 0.5, 0.5], ["O", "8a", 0.125, 0.125, 0.125], ["O", "48f", 0.4015, 0.125, 0.125]], "relaxed_in": "r²SCAN", "starting_structure": "a guess, made by putting other elements into another crystal's structure, and relaxing or resizing it with learned potentials", "slab": {"atoms": 66, "thickness_A": 10.8, "surface_cell": {"a": 7.17, "b": 10.15, "gamma": 90.0}}}, "ground_state": {"method": "r²SCAN", "program": "dft", "energy_above_hull_meV_per_atom": 126, "magnetic_order": "none"}, "notes_on_the_results": {"notes": ["Relaxed in a learned potential, the crystal would itself distort in this face's cell. That may have lowered the surface energy by up to 0.17 J/m², so it isn't given as a value. The slab's free planes may have distorted too, so its other values are less sure.", "The crystal has next to no gap, but the slab has one of 0.28 eV, and its Fermi level is taken at the middle of that. So its levels are unreliable, and aren't given as values.", "The remaining notes are on the crystal's structure and ground state.", "The ground state's bands, in r²SCAN, touch or overlap only slightly, and that functional can close a real gap."]}, "run_times": {"this_property": ["The learned potential PET-OMat, first guess at the structure, which DFT may not use (22 atoms): 9 s on 4 vCPUs (AMD EPYC).", "The learned potential PET-OMat, screening and relaxations of candidate slabs, 4 runs: from 86 s (at most 112 atoms, 1 face) to 4.3 min (at most 112 atoms, 7 faces) on 16 vCPUs (Intel Xeon), summing to 13 min.", "r²SCAN relaxation in a fixed cell, 4 runs (cell with vacuum): from 37 s (44 atoms, 36 k-points, 8 steps) to 5.8 min (66 atoms, 36 k-points, 12 steps) on 16 vCPUs (AMD EPYC), summing to 12 min.", "r²SCAN single point, 7 runs: from 25 s (44 atoms, 64 k-points, cell with vacuum) to 3.5 min (66 atoms, 64 k-points, cell with vacuum) on 16 vCPUs (AMD EPYC), summing to 10 min.", "r²SCAN single point with band energies, 2 runs (66 atoms, cell with vacuum): 2.5 min (48 k-points, bands at 14 k-points) and 5.2 min (64 k-points, bands at 20 k-points) on 16 vCPUs.", "Together these used 11 vCPU-hours.", "These runs were for 4 cuts of its faces together."]}}